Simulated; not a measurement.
{"formula": "Sc5Te4", "space_group": "I4/m", "property": "band gap", "method": {"name": "HSE06, without phonons or spin–orbit coupling", "program": "dft", "known_error": "In our tests HSE06 left no gap in two magnets that are measured to have one of about 1 eV or more."}, "notes": ["The calculation keeps the crystal's symmetry, so it could miss a gap that needs orbitals or charges to order, or atoms to pair.", "The remaining notes are on the crystal's structure and ground state.", "r²SCAN+rVV10 can give a metal moments that are too large, or that the real one lacks, and can choose the wrong order."], "caution": "Some of these results are doubtful; see the notes after them.", "structure": {"cell": {"a": 10.86, "c": 4.074}, "sites": [["Sc", "2a", 0, 0, 0], ["Sc", "8h", 0.307, 0.3757, 0], ["Te", "8h", 0.0601, 0.2707, 0]], "relaxed_in": "r²SCAN+rVV10", "starting_structure": "a calculated one from the Alexandria database"}, "values": {"band_gap_eV": 0.0, "sizes_of_the_largest_moments_within_atomic_spheres_μB": {"Sc": 0.68}}, "ground_state": {"method": "r²SCAN+rVV10", "program": "dft", "energy_above_hull_meV_per_atom": 68, "band_gap_eV": 0.0, "band_gap_with_spin_orbit_eV": 0.0, "magnetic_order": "ferromagnetic", "kind_of_order_is_decided_in_this_method": false}, "notes_on_the_results": {"notes": ["It isn't counted as a half-metal in HSE06: the minority spin has a gap of 0.90 eV, but the Fermi level lies at or beyond its upper edge.", "HSE06's run for the gap ends with other moments than the ground state's: the net moment per formula unit goes from 4.25 to 4.81 μB.", "The remaining notes are on the crystal's structure and ground state.", "The magnetic order is undecided, since the lowest states are too close to rank with confidence."]}, "run_times": {"this_property": ["HSE06 single point with band energies (9 atoms, 81 k-points, bands at 10 k-points, spin-polarised): 14 min on 16 vCPUs (AMD EPYC)."]}}